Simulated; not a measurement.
{"formula": "Y3Mg2TiS8", "space_group": "R-3m", "property": "lattice thermal conductivity", "of": {"temperature_K": 300}, "method": {"name": "the phonons' Boltzmann equation with three-phonon, four-phonon and isotope scattering but none by spins, and wave-like tunnelling between branches, on forces from r²SCAN", "program": "The DFT code, phono3py 4.13 and FourPhonon 1.3, with our own scripts for the force constants", "known_error": "In our test of r²SCAN near 300 K on 44 crystals that are bonded in three dimensions, it lay typically 13% above single crystals' measured values and 50% above polycrystals', and one in ten was off by a factor of 2. None of those was a metal or a magnet, or held hydrogen."}, "notes": ["The crystal is taken as perfectly ordered, and any mixing of its elements on one kind of site, as in a solid solution, would usually lower the conductivity, and greatly if their masses differ widely.", "The conductivity is a mean over directions, for the perfect lattice as it is at 0 K, whether or not that survives to this temperature.", "The force constants were fitted to the forces in 86 randomly displaced supercells, with Born charges found by perturbation theory with PBEsol+U, on the crystal as relaxed in that, with a U of 4 eV on Ti.", "The forces are those of the ferromagnetic state that was calculated, at 0 K. Heat that the spins carry is left out, and so is their scattering of phonons. That scattering would lower the lattice's part, above all where the spins are disordered. In our test at 300 K, MnF₂, MnO and MnTe, and NiO and Fe₂O₃ with a U, came out at 0.7 to 1.4 times their measured conductivities, but Cr₂O₃ at 3.4 times.", "The strongest bonds set the cubic forces' share, which says little of a loosely held atom.", "The carriers' medians are weighted by the heat that each mode carries, and that of the free path needn't be the product of the other two. These medians follow whichever modes still carry the heat, so more scattering can raise them.", "Branches are counted from the lowest at each wavevector.", "The phonons' mesh has 729 wavevectors, and a listed mode's share of the heat is that of all its equivalent wavevectors together. The modes nearest Γ also stand for the longer waves that the mesh misses, so their shares, and those of the lowest frequencies, depend on the mesh.", "Tunnelling between branches is in the conductivity, and is left out of the shares of the heat and of the medians.", "An element's sites are numbered in the order in which the structure lists them.", "The heat capacity and the diffusivity too are the vibrations' alone.", "Wavevectors q are in the reciprocal axes of the conventional cell.", "The remaining notes are on the crystal's structure and ground state.", "r²SCAN can choose the wrong magnetic order, or give one to a crystal that really has none."], "caution": "The crystal's structure or ground state is in some doubt; see the notes after the results.", "structure": {"cell": {"a": 7.798, "c": 18.72}, "sites": [["Y", "9d", 0.5, 0, 0.5], ["Mg", "6c", 0, 0, 0.3752], ["Ti", "3a", 0, 0, 0], ["S", "6c", 0, 0, 0.2456], ["S", "18h", 0.1555, 0.8445, 0.0785]], "relaxed_in": "r²SCAN", "starting_structure": "a calculated one from the Materials Project"}, "values": {"conductivity_W_per_m_K": 7.1, "conductivity_by_axis_W_per_m_K": {"a": 7.1, "b": 7.1, "c": 7.0}, "isotopically_pure_conductivity_W_per_m_K": 7.1, "conductivity_in_100_nm_grains_W_per_m_K": 3.6, "conductivity_by_axis_within_one_100_nm_grain_W_per_m_K": {"a": 3.6, "b": 3.6, "c": 3.4}, "frequency_below_which_heat_is_carried_in_100_nm_grains_cm-1": {"50%": 63, "90%": 174}, "percent_of_heat_by_the_lowest_three_branches_in_100_nm_grains": 63, "lattice_thermal_diffusivity_mm2_per_s": 4.4, "isochoric_heat_capacity_MJ_per_m3_K": 1.6, "heat_carriers": {"median_free_path_nm": 120, "median_speed_km_per_s": 2.8, "median_lifetime_ps": 34, "percent_of_heat_capacity_that_carries_half_the_heat": 0.6}, "frequency_below_which_heat_is_carried_cm-1": {"50%": 45, "90%": 110}, "percent_of_heat_by_frequency_cm-1": {"0 to 20": 11, "20 to 40": 31, "40 to 60": 26, "60 to 80": 14, "80 to 100": 6, "100 to 120": 3, "120 to 140": 2, "140 to 160": 1, "160 to 180": 1, "over 180": 5}, "percent_of_heat_by_branch": {"1": 23, "2": 36, "3": 21, "4": 3, "5": 1, "6": 6, "7 to 42": 11}, "modes_that_carry_the_most_heat": [{"branch": 3, "at": "q = (1/9, 0, 0)", "equivalent_wavevectors": 6, "frequency_cm-1": 32, "speed_km_per_s": 5.9, "lifetime_ps": 74, "percent_of_heat": 6.5}, {"branch": 2, "at": "q = (1/9, 0, 0)", "equivalent_wavevectors": 6, "frequency_cm-1": 16, "speed_km_per_s": 3.0, "lifetime_ps": 220, "percent_of_heat": 4.8}, {"branch": 1, "at": "q = (1/9, 0, 0)", "equivalent_wavevectors": 6, "frequency_cm-1": 15, "speed_km_per_s": 2.8, "lifetime_ps": 160, "percent_of_heat": 3.1}, {"branch": 2, "at": "q = (1/9, 0, 1/3)", "equivalent_wavevectors": 6, "frequency_cm-1": 26, "speed_km_per_s": 3.2, "lifetime_ps": 110, "percent_of_heat": 2.9}, {"branch": 1, "at": "q = (0, 1/9, 1/3)", "equivalent_wavevectors": 6, "frequency_cm-1": 25, "speed_km_per_s": 3.0, "lifetime_ps": 130, "percent_of_heat": 2.8}, {"branch": 3, "at": "q = (1/9, 0, 1/3)", "equivalent_wavevectors": 6, "frequency_cm-1": 47, "speed_km_per_s": 5.4, "lifetime_ps": 39, "percent_of_heat": 2.8}, {"branch": 3, "at": "q = (0, 0, 1/3)", "equivalent_wavevectors": 2, "frequency_cm-1": 36, "speed_km_per_s": 5.9, "lifetime_ps": 74, "percent_of_heat": 2.7}, {"branch": 2, "at": "q = (0, 1/9, 1/3)", "equivalent_wavevectors": 6, "frequency_cm-1": 26, "speed_km_per_s": 3.2, "lifetime_ps": 110, "percent_of_heat": 2.7}], "heat_capacity_weighted_anharmonic_linewidth_percent_of_frequency": 1.3, "cubic_forces_at_classical_thermal_displacements_percent_of_harmonic": 19, "four_phonon_percent_of_heat_carrying_phonons_scattering": 6, "tunnelling_percent_of_conductivity": 3}, "ground_state": {"method": "r²SCAN", "program": "dft", "energy_above_hull_meV_per_atom": 47, "magnetic_order": "ferromagnetic", "kind_of_order_is_decided_in_this_method": false}, "notes_on_the_results": {"notes": ["The conductivity would be 7% higher without four-phonon scattering, and unchanged in the relaxation-time approximation.", "Our own correction for the longest sound waves, which phono3py's mesh samples poorly, gives 14% of the conductivity.", "The grains' walls are taken to scatter every phonon. The conductivity in grains includes 0.24 W/(m K) of tunnelling, which was calculated again with the walls' scattering added to the modes' widths. The values by axis within one grain include tunnelling.", "Tunnelling isn't calculated again for the mean values without four-phonon scattering and with one isotope of each element, but is held at 0.24 W/(m K).", "By the fitted force constants, the lowest optical mode at Γ is 66 cm⁻¹, moving the atoms mostly perpendicular to c, with 78% of its kinetic energy on Y and 22% on S (22% on S2); and the lowest mode of the waves that double the cell, at q = (0, 0, 3/2), is 52 cm⁻¹, moving the atoms mostly perpendicular to c, with 63% of its kinetic energy on Y and 34% on S (17% on S2 and 17% on S1). A mode can be low because its atoms are heavy, so these shares needn't show which atom is held most loosely.", "A separate calculation of its harmonic spectrum, by frozen waves, found no imaginary mode at its own wavevectors.", "The remaining notes are on the crystal's structure and ground state.", "The magnetic order is undecided, since the lowest states are too close to rank with confidence.", "The gap depends on the order: in r²SCAN and on the same k-points, another state, with opposed spins and no net moment, has a gap that is 0.11 eV wider.", "Without a U, the gap in r²SCAN of a compound with moments on an open d shell can be several times too narrow."]}, "run_times": {"this_property": ["Drawing of randomly displaced supercells: 1 s on 4 vCPUs (AMD EPYC).", "r²SCAN single point, 90 runs (spin-polarised): from 46 s (42 atoms, 24 k-points) to 5.2 min (70 atoms, 40 k-points) on 16 vCPUs (AMD EPYC), summing to 2.8 h.", "PBEsol+U single point, 5 runs (14 atoms, spin-polarised): from 7 s (16 k-points, light settings) to 16 s (5×5×5 k-mesh) on 4 vCPUs (AMD EPYC), summing to 50 s.", "PBEsol+U search for the lowest filling of the orbitals, 2 runs (14 atoms, 2×2×2 k-mesh, spin-polarised, light settings): 4 to 29 s each on 4 vCPUs (AMD EPYC).", "PBEsol+U relaxation (14 atoms, 3×3×3 k-mesh, spin-polarised, 5 steps): 18 s on 4 vCPUs (AMD EPYC).", "PBEsol+U single point with band energies (14 atoms, 5×5×5 k-mesh, bands at 39 k-points, spin-polarised): 11 s on 16 vCPUs (AMD EPYC).", "PBEsol+U single point with band energies (14 atoms, 5×5×5 k-mesh, bands at 3 k-points, spin-polarised): 17 s on 4 vCPUs (AMD EPYC).", "PBEsol+U DFPT permittivity and Born charges with their ground state (14 atoms, 4×4×4 k-mesh, further k-points of its own for the field's response, spin-polarised): 2.3 min on 16 vCPUs (AMD EPYC).", "phono3py and FourPhonon, phonon Boltzmann transport with three-phonon scattering and randomly sampled four-phonon processes, after a fit of force constants to given forces (14 atoms, 729 three-phonon q-points): 6.3 min on 16 vCPUs (AMD EPYC).", "Together these used 48 vCPU-hours."]}}